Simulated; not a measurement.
{"formula": "NbVPt6", "space_group": "P4/mmm", "property": "electric field gradients and quadrupole couplings", "method": {"name": "r²SCAN", "program": "dft", "known_error": "These runs use the DFT code's usual PAW data, as the ground state did."}, "notes": ["The gradients are for atoms at rest. Vzz is the tensor's principal value of largest size. A coupling is the size of eQVzz/h, for the isotope's tabulated quadrupole moment Q (Stone, IAEA, INDC(NDS)-0833, 2021). A site's number counts its element's sites in the structure's order.", "Spin–orbit coupling is left out, which can move the gradients at and beside Pt. In our tests it moved some heavy elements' by next to nothing, and Bi's in Bi₂Se₃ by over half.", "The gradients are those of the magnetic state, whose order, uneven filling of the orbitals or slight distortion can give a site a gradient or an asymmetry that the structure's symmetry forbids. Where it makes a site's atoms differ, the largest is given. An NQR line leaves out the hyperfine field of that order, which would split it.", "The remaining notes are on the crystal's structure and ground state.", "r²SCAN can give a metal moments that are too large, or that the real one lacks, and can choose the wrong order."], "caution": "Some of these results are doubtful; see the notes after them.", "structure": {"cell": {"a": 3.948, "c": 7.869}, "sites": [["Nb", "1a", 0, 0, 0], ["V", "1b", 0, 0, 0.5], ["Pt", "1c", 0.5, 0.5, 0], ["Pt", "1d", 0.5, 0.5, 0.5], ["Pt", "4i", 0, 0.5, 0.2488]], "relaxed_in": "r²SCAN", "starting_structure": "a calculated one from the Alexandria database"}, "values": {"sites": {"Nb": {"Vzz_1e21_V_per_m2": 0.2, "asymmetry": 0.0, "isotope": "93Nb", "quadrupole_coupling_size_MHz": 1.52, "highest_NQR_line_MHz": 0.253}, "V": {"Vzz_1e21_V_per_m2": 1.07, "asymmetry": 0.0, "isotope": "51V", "quadrupole_coupling_size_MHz": 1.35, "highest_NQR_line_MHz": 0.289}, "Pt1": {"Vzz_1e21_V_per_m2": -7.08, "asymmetry": 0.0, "Vzz_axis": "along c"}, "Pt2": {"Vzz_1e21_V_per_m2": -3.27, "asymmetry": 0.0, "Vzz_axis": "along c"}, "Pt3": {"Vzz_1e21_V_per_m2": -5.41, "asymmetry": 0.06, "Vzz_axis": "at right angles to c"}}}, "ground_state": {"method": "r²SCAN", "program": "dft", "energy_above_hull_meV_per_atom": 36, "magnetic_order": "ferromagnetic"}, "notes_on_the_results": {"notes": ["By Löwdin's projections in the DFT code, Pt1's d orbitals hold 8.93 electrons, and dxy + dx²−y² − (dxz + dyz)/2 − dz² is −0.05, with z along the axis of Vzz; Pt2's d orbitals hold 9.00 electrons, and dxy + dx²−y² − (dxz + dyz)/2 − dz² is +0.06, with z along the axis of Vzz; Pt3's d orbitals hold 8.96 electrons, and dxy + dx²−y² − (dxz + dyz)/2 − dz² is 0.00, with z along the axis of Vzz. These counts move charge from anions to cations, so they compare only between sites with like neighbours, and to about 0.03 electron. A positive imbalance makes Vzz more positive, but uneven p orbitals, which aren't counted, often outweigh it.", "The gradient at Pt1, Pt2 and Pt3 is what is left of large parts that cancel.", "At Nb and V, a coarser mesh of k-points may change the gradient by up to a quarter, or by 0.04 × 10²¹ V/m² where it is small.", "We haven't compared a gradient at Pt1, Pt2 and Pt3 with measurement, so the known error doesn't cover it."]}, "run_times": {"this_property": ["r²SCAN single point with electric field gradients (8 atoms, 3,150 k-points, spin-polarised): 75 s on 16 vCPUs (Intel Xeon).", "r²SCAN single point with electric field gradients on a coarser k-mesh as a check (8 atoms, 1,536 k-points, spin-polarised): 2.1 min on 4 vCPUs (Intel Xeon).", "r²SCAN single point (8 atoms, 784 k-points, spin-polarised): 2.1 min on 4 vCPUs (Intel Xeon).", "Together these used 37 vCPU-minutes."]}}